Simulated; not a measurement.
{"formula": "BaSrZn5", "space_group": "Pnma", "property": "relaxed structure and formation energy", "method": {"name": "r²SCAN", "program": "dft", "known_error": "On alloys and other crystals with few anions or none in our tests, it missed measured formation enthalpies by 0.05 eV per atom and volumes by 1.5% on average. Its competing phases and elements may have used any of our builds. Put on one zero, their energies agreed within 0.13 meV per atom in nine of ten, but about one magnetic run in fifty ended in another state."}, "notes": ["A learned potential took the relaxation's first steps, and DFT finished it. No distortion of lower symmetry was looked for, except any that an order of spins or orbitals brings, so the crystal may be unstable against one.", "The hull is built from a list of measured and predicted phases of these elements, in the same method. Most of those were relaxed by a learned potential and then loosely by DFT, which in a few left the potential's cell as it was.", "The states at the Fermi level are averaged over about 0.1 eV.", "A label such as Zn1 counts that element's sites, in the structure's order.", "The formation energy is relative to bcc Ba, fcc Sr (ferromagnetic in r²SCAN, unlike the real metal; the moments lower that metal by about 8 meV per Sr atom) and hcp Zn.", "Our list of phases has no other structure of this formula, so none was compared."], "values": {"formation_energy_eV_per_atom": -0.231, "energy_above_hull_meV_per_atom": 13, "cohesive_energy_eV_per_atom": 1.83, "band_gap_eV": 0.0, "states_at_fermi_level_per_eV_per_atom": 0.41, "unenhanced_sommerfeld_coefficient_mJ_per_K2_per_mol_of_atoms": 0.97, "density_g_per_cm3": 5.66, "volume_Å3_per_atom": 23.12, "magnetic_order": "none", "dimensions_of_bonding": 3, "is_polar": false, "nearest_neighbours_Å": {"Zn–Zn": 2.5, "Sr–Zn": 3.3, "Ba–Zn": 3.41}, "neighbours": {"Ba": "13 Zn at 3.41 to 3.73 Å and 4 Sr (1 at 3.67, 2 at 3.82 and 1 at 3.89 Å)", "Sr": "11 Zn at 3.30 to 3.78 Å and 4 Ba (1 at 3.67, 2 at 3.82 and 1 at 3.89 Å)", "Zn1": "5 Zn at 2.55 to 2.68 Å, 3 Ba at 3.51 Å and 3 Sr (1 at 3.76 and 2 at 3.78 Å)", "Zn2": "6 Zn at 2.63 to 2.71 Å, 3 Ba (2 at 3.41 and 1 at 3.54 Å) and 1 Sr at 3.44 Å", "Zn3": "5 Zn at 2.55 to 2.71 Å, 3 Sr (1 at 3.30 and 2 at 3.34 Å) and 1 Ba at 3.73 Å", "Zn4": "5 Zn at 2.50 to 2.64 Å, 2 Sr at 3.40 and 3.50 Å and 3 Ba (1 at 3.45, 1 at 3.53 and 1 at 3.58 Å) [1 more Zn at 3.56 Å]"}, "lowest_mixture_of_other_formulas": [{"formula": "SrZn2", "space_group": "Imma", "share_of_atoms": 0.429, "formation_energy_eV_per_atom": -0.246, "structure_is_from": "the Materials Project"}, {"formula": "BaZn5", "space_group": "Cmcm", "share_of_atoms": 0.367, "formation_energy_eV_per_atom": -0.26, "structure_is_from": "the Materials Project"}, {"formula": "Ba2Zn3", "space_group": "Immm", "share_of_atoms": 0.204, "formation_energy_eV_per_atom": -0.215, "structure_is_from": "Alexandria"}], "energy_above_that_mixture_meV_per_atom": 13}, "structure": {"cell": {"a": 10.145, "b": 6.056, "c": 10.537}, "sites": [["Ba", "4c", 0.2357, 0.25, 0.0769], ["Sr", "4c", 0.1184, 0.25, 0.4059], ["Zn", "4c", 0.237, 0.25, 0.7435], ["Zn", "4c", 0.4173, 0.25, 0.5604], ["Zn", "4c", 0.4788, 0.25, 0.8111], ["Zn", "8d", 0.0779, 0.5435, 0.8403]], "relaxed_in": "r²SCAN", "before_relaxation": {"source": "a calculated one from the Alexandria database", "space_group": "Pnma", "cell": {"a": 10.256, "b": 6.164, "c": 10.654}, "sites": [["Ba", "4c", 0.2333, 0.25, 0.0733], ["Sr", "4c", 0.1191, 0.25, 0.4054], ["Zn", "4c", 0.2361, 0.25, 0.7396], ["Zn", "4c", 0.4186, 0.25, 0.5597], ["Zn", "4c", 0.4767, 0.25, 0.817], ["Zn", "8d", 0.0781, 0.5441, 0.8352]]}}, "notes_on_the_results": {"notes": ["No lower state came from starting with parallel spins."]}, "run_times": {"relaxation_and_ground_state": ["The learned potential PET-MAD, first guess at the structure, which DFT may not use (28 atoms): 14 s on 4 vCPUs (AMD EPYC).", "r²SCAN single point (28 atoms, 16 k-points, spin-polarised): 2.3 min on 4 vCPUs (Intel Xeon).", "r²SCAN single point, 4 runs (28 atoms): from 21 s (54 k-points, spin-polarised, light settings) to 37 s (144 k-points) on 16 vCPUs (Intel Xeon), summing to 2.0 min.", "r²SCAN relaxation, 2 runs (28 atoms): 49 s (60 k-points, 5 steps) and 64 s (144 k-points, 3 steps) on 16 vCPUs (Intel Xeon).", "r²SCAN single point with band energies (28 atoms, 72 k-points, bands at 87 k-points): 1.7 min on 16 vCPUs (Intel Xeon).", "Together these used 99 vCPU-minutes."]}}